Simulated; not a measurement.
{"film": "amorphous In–Ga–Zn oxide (In:Ga:Zn = 2:1:1)", "defect": "one added H", "series": "Added H atoms in amorphous In–Ga–Zn oxide (In:Ga:Zn = 2:1:1), from site to site", "method": "Plane-wave PAW DFT in our DFT code, at the one k-point (¼, ¼, ¼) and at the film's own fixed lattice. r²SCAN found the structures, with the middle of a smooth cutoff at 330 eV in the searches and then at 540 eV. HSE06, DD-PBE0 and HISS are single points at those structures, at 510 eV. DD-PBE0 has 1/ε∞ = 0.267 of exact exchange, by the film's calculated ε∞, and HISS is a double range-separated hybrid. An even number of electrons was relaxed without spin, and then tested for a lower magnetic state in r²SCAN, but in the hybrids only at saddles with a narrow gap. \"HSE06, relaxed\" is no single point, but has each structure converged again in HSE06. At each charge DFT relaxed starting structures about the site, and for a full shell that stayed there a learned potential proposed more. The lowest form at the site was taken, which needn't be the lowest in the cell. Where hops were searched, it then settled, step by step, into any lower minimum that it reaches with its electrons kept, either over less than 0.2 eV or, if that minimum is no hop away, by a way no higher than its lowest hop. Values are for the settled form unless they say otherwise. H was searched throughout one sphere, of radius 3.5 Å about an O, so its forms lie at different places. At +1 it's a hydroxyl. At −1 it was searched as H⁻ on metal, and separately as a hydroxyl beside two electrons that metals trap within 4.2 Å of the H, and a level takes the lower of those in each method unless it says otherwise. That second search mostly began by drawing two metals together as the O between them made way. It had no learned potential, hops or settling, so how fast its form arises is unknown, and charge 0 wasn't started from it. A hop moves an O or H by over 1.5 Å to another site, or changes what an H is bonded to. It keeps any trapped electrons at every minimum and saddle on its way, and in r²SCAN has a barrier back of at least 0.15 eV. Its barrier is r²SCAN's highest saddle over the start, with no zero-point energy or correction for images. Where it has several, those within 0.1 eV of that one were tested too, and some lower ones, as where its prefactor is large. Its rate adds the waiting time over any of them that lengthens the wait by a quarter or more in some method. An untested one may still be the slowest. A rate is along that one way, and counts no time in any minimum but the start. A hop's end may fall further. A single hop may be undone, so these aren't the activation energies of diffusion. Climbing-image nudged elastic bands (NEBs) ran towards the likeliest neighbouring minima. A saddle was sought at each hump, and any that converged was relaxed down both sides, until saddles, or NEBs with no hump, joined the two ends, or a few rounds had run. The lowest hops found are given, with each sort of end in turn. Rates are from harmonic transition-state theory with quantum modes and no thermal expansion, times Skodje and Truhlar's tunnelling factor for a parabolic barrier. A prefactor is one saddle's rate divided by exp(−barrier/kT), so it includes the zero-point energy, which the barrier leaves out. Every method's rate has r²SCAN's prefactor, in which any other mode within 15 cm⁻¹ of zero counts as 15. The modes are the whole cell's, at the lower cutoff. Structures and charges are r²SCAN's. In, Ga and Zn count as bonded to O within 2.65, 2.35 and 2.5 Å, and to H within 2.45, 2.2 and 2.25. A bond to O is broken or made if it passes that by 0.15 Å on both sides. Coordinates are in Å from the O, the vacant site, the H or the middle of two H.", "film's_making": "The film is modelled by 8 cubic, periodic and stoichiometric cells of 171 atoms, with no surface and no hydrogen of their own. A learned potential cooled each from a melt, at 10 K/ps from 1,900 to 700 K, at no pressure. r²SCAN relaxed the cells to zero pressure, though a cube keeps a shear stress of about 1 GPa, and aged them: it put a vacancy (neutral, and +2) or a proton at each O, or a hydride beside each metal atom, relaxed, undid that and relaxed again, and kept any form that was over 0.04 eV lower with no O–O or metal–metal bond. A wider search can still find lower ones. A sputtered or ALD film isn't made so, and its structure may differ.", "known_errors": "At 34 sites r²SCAN's search was repeated with twice the effort and another seed. Of their 50 lowest barriers, 37 stayed within 0.05 eV. The rest moved by a median of 24%, and three several-fold, mostly as the defect began in another form. At the full cutoff and with opposite finite differences, 12 hops' r²SCAN prefactors moved by 0.08 of a decade (root mean square; 20%), but the harmonic approximation itself wasn't tested. Converged again in cells eight times as large, in r²SCAN at the lower cutoff, 61 barriers moved by 0.10 eV (root mean square; 12% of their mean), and most where the defect rearranges the film widely. Nine more had saddles whose filled level lay over r²SCAN's conduction edge or within 0.3 eV of it, and at least four of those ionised. Even with their electrons kept at the defect, the nine fell by 25% on average (17% in HSE06 at those structures), and two by over 75%. At the same structures, 31 r²SCAN barriers differed in VASP by 0.05 eV (root mean square; 6%). Against the RPA at the same structures, 36 barriers of defects with H were on average 12% lower in r²SCAN, and 7 to 8% in HSE06 and DD-PBE0, while HISS's scattered by 12%. For 24 of bare vacancies, the root mean square difference was 5% in HSE06 and DD-PBE0, 10% in r²SCAN and 14% in HISS. ", "lab_check": "We found no measurement of single hops in a film, or of H⁻'s, so only H⁺'s long-range diffusion was tested. For H⁺ in crystalline In₂O₃, HSE06's diffusivity at 450 °C was 6 times the measured one, within our bar of 30 times, but its activation energy was 44% (0.21 eV) too high, which misses our bar of 25%. In amorphous InGaZnO₄, HSE06's diffusivity (a geometric mean of eight cells) was off from four measured ones by a factor of 12 (from the logarithms' root mean square), within the bar of 30, being about 12 times too low at 100 °C and 19 times too high at 400. Its activation energy was 54% (0.44 eV) over the slope through those four, which misses the bar of 25%, and the other methods' were 46 to 68% over. The search was widened after the first comparison, in which HSE06 had a factor of 14 and 61%. The four are from one study, by way of a later paper's figure, of films rich in H whose ratio we took to be 1:1:1, and don't lie on one line: deuterium's slope up to 200 °C is 0.89 eV, and H's from 300 °C is 1.29. In crystalline ZnO, where we set no bar as measured slopes disagree, HSE06's diffusivity at 300 °C was about 85 times two measured ones, which traps may lower. Models of films' anneals and transistors' drift that were built on like calculations have missed their tests against measurements.", "cell": {"atoms": "In36 Ga18 Zn18 O99", "side_Å": 13.0, "film's_density_g/cm³": 6.1}, "site": "cell 6, site 108, an O that was chosen at random, apart from its cell's others", "charges": [{"charge": "+1", "start": {"hydrogen_is": "a hydroxyl", "hydrogen": [{"nearest_O_Å": 1.007, "next_O_Å": 1.59, "between_those_O_Å": 2.58, "nearest_O's_metals": "Zn at 2.10 Å (4 O), In at 2.21 Å (5 O), In at 2.28 Å (5 O)", "Bader_charge_e": 0.63}]}, "search": "17 relaxations at neighbouring places, 24 NEBs and 33 saddles, after pooling with another search in this cell", "hops": [{"hop": "the proton moves to another O", "saddles_on_the_way": 2, "at_the_highest": "a rearrangement on the way", "H_moves_Å": [1.87], "film's_change": {"furthest_move": "Zn by 1.27 Å", "move_over_0.5_Å": "1 Zn, 2 O and 1 Ga", "bonds_broken": "1 Ga–O and 2 Zn–O", "bonds_made": "1 Ga–O and 1 Zn–O"}, "saddle": {"its_unstable_mode_moves_most": "H", "hydrogen": [{"nearest_O_Å": 0.968, "next_O_Å": 2.22, "between_those_O_Å": 2.66, "nearest_O's_metals": "Ga at 1.89 Å (5 O), In at 2.13 Å (6 O)"}], "atoms_within_3.5_Å_of_the_moving_H_xyz": "H 0.00 0.00 0.00; O -0.26 0.33 -0.87; O -1.90 -0.39 1.09; Ga -2.08 -0.16 -0.86; O 1.09 -2.22 -0.64; In 0.74 2.18 -1.22; Zn 2.29 -0.80 -1.10; O 2.49 1.03 -0.87; O 0.55 2.89 0.94; Zn 1.16 -0.36 3.14; Ga 1.61 -2.85 1.02; O -2.67 -1.91 -0.98; O -1.53 -0.55 -3.06", "imaginary_wavenumber_cm⁻¹": 96}, "end": {"hydrogen_is": "a hydroxyl", "hydrogen": [{"nearest_O_Å": 1.013, "next_O_Å": 1.61, "between_those_O_Å": 2.61, "nearest_O's_metals": "Ga at 1.86 Å (4 O), In at 2.14 Å (6 O)", "Bader_charge_e": 0.64}]}, "end_over_the_start_eV": {"r²SCAN": 0.28, "HSE06": 0.29, "DD-PBE0": 0.29, "HISS": 0.31, "HSE06, relaxed": 0.27}, "barrier_eV": {"r²SCAN": 0.6, "HSE06": 0.6, "DD-PBE0": 0.6, "HSE06, relaxed": 0.61}, "barrier's_range_across_methods": {"eV": 0.02, "percent_of_their_mean": 3}, "repeats": [{"method": "r²SCAN in VASP 6.6.1, with its usual PAW potentials (In_d, Ga_d, Zn, O and H), at 600 eV and at the same k-point and structures. Where a filled level lies within 0.5 eV of the conduction edge, the lower of a singlet and a triplet is taken. A charged cell's PBEsol start warns of BRMIX, as it begins from neutral atoms.", "barrier_eV": 0.64}], "zero-point_change_eV": 0.01, "other_saddles_that_slow_it": [{"over_r²SCAN's_highest_eV": {"r²SCAN": -0.08, "HSE06": -0.14, "DD-PBE0": -0.15, "HISS": -0.22}, "imaginary_wavenumber_cm⁻¹": 46, "zero-point_change_eV": 0.02, "prefactor_THz": {"100 °C": 0.6, "250 °C": 0.65, "400 °C": 0.66}}], "rates": {"100 °C": {"prefactor_THz": 3.0, "log10_of_the_rate_per_second": {"r²SCAN": 4.2, "HSE06": 4.3, "DD-PBE0": 4.4, "HISS": 4.5, "HSE06, relaxed": 4.2}, "range_in_decades": 0.3, "H's_rate_over_D's": 0.9}, "250 °C": {"prefactor_THz": 3.8, "log10_of_the_rate_per_second": {"r²SCAN": 6.5, "HSE06": 6.7, "DD-PBE0": 6.7, "HISS": 6.9, "HSE06, relaxed": 6.6}, "range_in_decades": 0.4, "H's_rate_over_D's": 1.0}, "400 °C": {"prefactor_THz": 4.4, "log10_of_the_rate_per_second": {"r²SCAN": 7.7, "HSE06": 7.9, "DD-PBE0": 8.0, "HISS": 8.2, "HSE06, relaxed": 7.9}, "range_in_decades": 0.5, "H's_rate_over_D's": 1.0}}, "notes": ["Its rates, and H's over D's (in r²SCAN), count the other saddle given too, while the barrier and the prefactor beside them are those of r²SCAN's highest alone. A height over it is from single points at both saddles, as the search left them, with spin tested only at a narrow gap. Relaxed HSE06 takes HSE06's."]}, {"hop": "the proton moves to another O", "saddles_on_the_way": 3, "H_moves_Å": [4.21], "film's_change": {"furthest_move": "O by 1.01 Å", "move_over_0.5_Å": "3 O, 2 Zn and 1 Ga", "bonds_broken": "1 In–O, 2 Ga–O and 2 Zn–O", "bonds_made": "1 Ga–O and 2 Zn–O"}, "saddle": {"its_unstable_mode_moves_most": "H", "hydrogen": [{"nearest_O_Å": 1.104, "next_O_Å": 1.32, "between_those_O_Å": 2.42, "nearest_O's_metals": "In at 2.13 Å (5 O), In at 2.22 Å (5 O), Ga at 2.22 Å (5 O)", "Bader_charge_e": 0.61}], "atoms_within_3.5_Å_of_the_moving_H_xyz": "H 0.00 0.00 0.00; O 1.03 -0.01 -0.38; O -1.20 0.15 0.54; Ga 0.29 1.99 -1.02; Ga -1.56 -1.59 0.90; In 1.85 0.57 1.59; In 1.46 -2.09 -0.52; O 1.10 2.29 0.64; O -0.40 -2.70 0.05; O -1.57 2.34 -1.24; O 1.89 -1.66 1.80; In -2.64 1.70 0.59; O 0.87 1.56 -2.75; O 1.37 -1.63 -2.62", "imaginary_wavenumber_cm⁻¹": 85}, "end": {"hydrogen_is": "a hydroxyl", "hydrogen": [{"nearest_O_Å": 0.995, "next_O_Å": 1.61, "between_those_O_Å": 2.53, "nearest_O's_metals": "Ga at 1.86 Å (4 O), In at 2.18 Å (6 O)", "Bader_charge_e": 0.62}]}, "end_over_the_start_eV": {"r²SCAN": 0.34, "HSE06": 0.23, "DD-PBE0": 0.2, "HISS": 0.03, "HSE06, relaxed": 0.23}, "barrier_eV": {"r²SCAN": 0.84, "HSE06": 0.75, "DD-PBE0": 0.73, "HISS": 0.58, "HSE06, relaxed": 0.73}, "barrier's_range_across_methods": {"eV": 0.27, "percent_of_their_mean": 37}, "zero-point_change_eV": 0.02, "other_saddles_that_slow_it": [{"over_r²SCAN's_highest_eV": {"r²SCAN": -0.05, "HSE06": -0.12, "DD-PBE0": -0.14, "HISS": -0.25}, "imaginary_wavenumber_cm⁻¹": 246, "zero-point_change_eV": 0.09, "prefactor_THz": {"100 °C": 0.047, "250 °C": 0.086, "400 °C": 0.12}}, {"over_r²SCAN's_highest_eV": {"r²SCAN": -0.06, "HSE06": -0.04, "DD-PBE0": -0.04, "HISS": -0.04}, "imaginary_wavenumber_cm⁻¹": 45, "zero-point_change_eV": 0.07, "prefactor_THz": {"100 °C": 0.23, "250 °C": 0.34, "400 °C": 0.42}}], "rates": {"100 °C": {"prefactor_THz": 0.78, "log10_of_the_rate_per_second": {"r²SCAN": -0.2, "HSE06": 1.4, "DD-PBE0": 1.7, "HISS": 3.8, "HSE06, relaxed": 1.6}, "range_in_decades": 4.0, "H's_rate_over_D's": 1.2}, "250 °C": {"prefactor_THz": 0.66, "log10_of_the_rate_per_second": {"r²SCAN": 3.1, "HSE06": 4.2, "DD-PBE0": 4.5, "HISS": 6.0, "HSE06, relaxed": 4.4}, "range_in_decades": 2.9, "H's_rate_over_D's": 1.2}, "400 °C": {"prefactor_THz": 0.58, "log10_of_the_rate_per_second": {"r²SCAN": 4.9, "HSE06": 5.8, "DD-PBE0": 6.0, "HISS": 7.2, "HSE06, relaxed": 5.9}, "range_in_decades": 2.3, "H's_rate_over_D's": 1.1}}, "notes": ["Its rates, and H's over D's (in r²SCAN), count the other saddles given too, while the barrier and the prefactor beside them are those of r²SCAN's highest alone. A height over it is from single points at both saddles, as the search left them, with spin tested only at a narrow gap. Relaxed HSE06 takes HSE06's."]}, {"hop": "the proton moves to another O", "saddles_on_the_way": 1, "H_moves_Å": [1.36], "film's_change": {"furthest_move": "O by 0.80 Å", "move_over_0.5_Å": "2 O", "bonds_broken": "1 Zn–O"}, "saddle": {"its_unstable_mode_moves_most": "H", "hydrogen": [{"nearest_O_Å": 1.224, "next_O_Å": 1.26, "between_those_O_Å": 2.47, "nearest_O's_metals": "Zn at 2.06 Å (4 O), In at 2.23 Å (5 O), In at 2.24 Å (5 O)", "Bader_charge_e": 0.61}], "atoms_within_3.5_Å_of_the_moving_H_xyz": "H 0.00 0.00 0.00; O -0.46 -1.08 0.36; O 0.58 1.12 -0.08; Zn 1.26 -1.32 1.46; Zn -0.97 2.29 0.36; O 0.29 -0.60 -2.58; In -1.46 -0.49 2.26; Zn 1.21 1.56 1.95; O -2.45 0.93 1.08; In 1.10 1.29 -2.28; O 0.52 -0.08 2.81; Ga -1.52 -0.94 -2.63; In -1.72 -2.90 0.03; O -2.64 0.38 -2.07; Zn 2.09 -1.52 -2.20; O 3.08 -0.53 1.39; O 2.87 0.17 -1.98", "imaginary_wavenumber_cm⁻¹": 1090}, "end": {"hydrogen_is": "a hydroxyl", "hydrogen": [{"nearest_O_Å": 0.995, "next_O_Å": 1.8, "between_those_O_Å": 2.77, "nearest_O's_metals": "Zn at 2.03 Å (4 O), Zn at 2.29 Å (4 O), In at 2.39 Å (6 O)", "Bader_charge_e": 0.6}]}, "end_over_the_start_eV": {"r²SCAN": 0.65, "HSE06": 0.66, "DD-PBE0": 0.66, "HISS": 0.69, "HSE06, relaxed": 0.65}, "barrier_eV": {"r²SCAN": 0.89, "HSE06": 0.95, "DD-PBE0": 0.96, "HISS": 1.05, "HSE06, relaxed": 0.95}, "barrier's_range_across_methods": {"eV": 0.16, "percent_of_their_mean": 16}, "zero-point_change_eV": -0.11, "rates": {"100 °C": {"prefactor_THz": 180.0, "log10_of_the_rate_per_second": {"r²SCAN": 2.2, "HSE06": 1.5, "DD-PBE0": 1.3, "HISS": 0.1, "HSE06, relaxed": 1.5}, "range_in_decades": 2.1, "H's_rate_over_D's": 4.6}, "250 °C": {"prefactor_THz": 52.0, "log10_of_the_rate_per_second": {"r²SCAN": 5.1, "HSE06": 4.6, "DD-PBE0": 4.4, "HISS": 3.6, "HSE06, relaxed": 4.6}, "range_in_decades": 1.5, "H's_rate_over_D's": 2.8}, "400 °C": {"prefactor_THz": 29.0, "log10_of_the_rate_per_second": {"r²SCAN": 6.8, "HSE06": 6.4, "DD-PBE0": 6.3, "HISS": 5.6, "HSE06, relaxed": 6.4}, "range_in_decades": 1.2, "H's_rate_over_D's": 2.3}}}, {"hop": "the proton moves to another O", "saddles_on_the_way": 3, "H_moves_Å": [4.11], "film's_change": {"furthest_move": "O by 1.14 Å", "move_over_0.5_Å": "3 O, 1 In, 1 Ga and 1 Zn", "bonds_broken": "2 In–O, 1 Ga–O and 1 Zn–O", "bonds_made": "1 In–O, 1 Ga–O and 1 Zn–O"}, "saddle": {"its_unstable_mode_moves_most": "H", "hydrogen": [{"nearest_O_Å": 1.204, "next_O_Å": 1.26, "between_those_O_Å": 2.4, "nearest_O's_metals": "Ga at 1.89 Å (4 O), In at 2.16 Å (5 O)", "Bader_charge_e": 0.61}], "atoms_within_3.5_Å_of_the_moving_H_xyz": "H 0.00 0.00 0.00; O 0.07 0.83 -0.87; O 0.01 -0.40 1.20; In -0.04 1.97 0.95; In 1.40 -1.99 1.12; In -0.55 -1.84 -1.89; O -2.25 -1.37 -0.73; O 1.26 -2.28 -0.94; Ga 0.05 1.25 -2.71; O 3.09 -0.78 0.44; In -1.42 -0.21 2.92; Zn 3.05 1.08 0.76; Ga -3.35 -0.10 -0.06; O 1.91 2.48 1.36; O -0.77 1.76 2.85; O -0.66 -0.33 -3.38", "imaginary_wavenumber_cm⁻¹": 1106}, "end": {"hydrogen_is": "a hydroxyl", "hydrogen": [{"nearest_O_Å": 0.985, "next_O_Å": 1.85, "between_those_O_Å": 2.82, "nearest_O's_metals": "In at 2.22 Å (6 O), In at 2.29 Å (6 O), In at 2.42 Å (5 O)"}]}, "end_over_the_start_eV": {"r²SCAN": 0.27, "HSE06": 0.1, "DD-PBE0": 0.06, "HISS": -0.21, "HSE06, relaxed": 0.1}, "barrier_eV": {"r²SCAN": 0.95, "HSE06": 0.83, "DD-PBE0": 0.8, "HISS": 0.63, "HSE06, relaxed": 0.83}, "barrier's_range_across_methods": {"eV": 0.31, "percent_of_their_mean": 39}, "zero-point_change_eV": -0.04, "other_saddles_that_slow_it": [{"over_r²SCAN's_highest_eV": {"r²SCAN": -0.16, "HSE06": -0.2, "DD-PBE0": -0.22, "HISS": -0.31}, "imaginary_wavenumber_cm⁻¹": 246, "zero-point_change_eV": 0.09, "prefactor_THz": {"100 °C": 0.047, "250 °C": 0.086, "400 °C": 0.12}}], "rates": {"100 °C": {"prefactor_THz": 17.0, "log10_of_the_rate_per_second": {"r²SCAN": -0.2, "HSE06": 1.8, "DD-PBE0": 2.2, "HISS": 4.7, "HSE06, relaxed": 1.8}, "range_in_decades": 4.8, "H's_rate_over_D's": 2.2}, "250 °C": {"prefactor_THz": 6.5, "log10_of_the_rate_per_second": {"r²SCAN": 3.2, "HSE06": 4.5, "DD-PBE0": 4.8, "HISS": 6.7, "HSE06, relaxed": 4.6}, "range_in_decades": 3.5, "H's_rate_over_D's": 1.6}, "400 °C": {"prefactor_THz": 4.1, "log10_of_the_rate_per_second": {"r²SCAN": 5.0, "HSE06": 6.1, "DD-PBE0": 6.3, "HISS": 7.8, "HSE06, relaxed": 6.1}, "range_in_decades": 2.8, "H's_rate_over_D's": 1.5}}, "notes": ["Its rates, and H's over D's (in r²SCAN), count the other saddle given too, while the barrier and the prefactor beside them are those of r²SCAN's highest alone. A height over it is from single points at both saddles, as the search left them, with spin tested only at a narrow gap. Relaxed HSE06 takes HSE06's."]}]}, {"charge": "−1", "start": {"hydrogen_is": "H on metal", "hydrogen": [{"nearest_O_Å": 2.464, "its_metals": "Zn at 1.61 Å (3 O), In at 2.09 Å (5 O)", "Bader_charge_e": -0.44}]}, "search": "22 relaxations at neighbouring places, 11 NEBs and 16 saddles", "ionising": "It can give electrons to the conduction band, as it becomes a hydroxyl. In r²SCAN the lowest such way found has its top 0.92 eV over the start. That is only an upper bound, and has no rate, since the band lies well over its true edge at this k-point.", "hops": [{"hop": "H moves among the metals", "saddles_on_the_way": 1, "H_moves_Å": [2.1], "film's_change": {"furthest_move": "O by 1.37 Å", "move_over_0.5_Å": "7 O, 1 Zn and 1 Ga", "bonds_broken": "3 In–O, 1 Ga–O and 1 Zn–O", "bonds_made": "3 In–O, 3 Ga–O and 4 Zn–O"}, "saddle": {"its_unstable_mode_moves_most": "O", "hydrogen": [{"nearest_O_Å": 2.375, "its_metals": "Zn at 1.60 Å (3 O), In at 2.11 Å (5 O)", "Bader_charge_e": -0.42}], "moving_O's_metals": "Ga at 1.81 Å (4 O), Zn at 1.90 Å (4 O), In at 2.11 Å (5 O)", "atoms_within_3.5_Å_of_the_moving_O_xyz": "O 0.00 0.00 0.00; Ga -0.66 -0.34 -1.66; Zn -0.30 1.67 0.86; In 1.52 -1.30 0.67; H 2.56 -0.15 -0.76; O -1.93 -1.65 -1.03; O 0.69 1.92 -1.88; Zn 2.23 1.41 -0.92; O 1.36 -2.13 -1.28; O 0.61 1.37 2.50; O -2.39 1.65 0.81; O -2.21 0.75 -1.99; O 0.79 -1.39 2.65; In -3.28 -0.01 -0.24; O 0.28 -0.45 -3.26; Ga -0.21 0.01 3.42", "imaginary_wavenumber_cm⁻¹": 70}, "end": {"hydrogen_is": "H on metal", "hydrogen": [{"nearest_O_Å": 2.453, "its_metals": "Zn at 1.73 Å (4 O), In at 1.81 Å (5 O)", "Bader_charge_e": -0.44}]}, "end_over_the_start_eV": {"r²SCAN": 0.22, "HSE06": 0.39, "DD-PBE0": 0.43, "HISS": 0.78}, "barrier_eV": {"r²SCAN": 0.43, "HSE06": 0.49, "DD-PBE0": 0.5, "HSE06, relaxed": 0.48}, "barrier's_range_across_methods": {"eV": 0.16, "percent_of_their_mean": 33}, "repeats": [{"method": "r²SCAN in VASP 6.6.1, with its usual PAW potentials (In_d, Ga_d, Zn, O and H), at 600 eV and at the same k-point and structures. Where a filled level lies within 0.5 eV of the conduction edge, the lower of a singlet and a triplet is taken. A charged cell's PBEsol start warns of BRMIX, as it begins from neutral atoms.", "barrier_eV": 0.43}], "zero-point_change_eV": -0.04, "rates": {"100 °C": {"prefactor_THz": 410.0, "log10_of_the_rate_per_second": {"r²SCAN": 8.9, "HSE06": 8.1, "DD-PBE0": 7.9, "HISS": 6.6, "HSE06, relaxed": 8.2}, "range_in_decades": 2.2, "H's_rate_over_D's": 1.0}, "250 °C": {"prefactor_THz": 390.0, "log10_of_the_rate_per_second": {"r²SCAN": 10.5, "HSE06": 9.9, "DD-PBE0": 9.8, "HISS": 8.9, "HSE06, relaxed": 10.0}, "range_in_decades": 1.6, "H's_rate_over_D's": 1.0}, "400 °C": {"prefactor_THz": 380.0, "log10_of_the_rate_per_second": {"r²SCAN": 11.4, "HSE06": 11.0, "DD-PBE0": 10.9, "HISS": 10.2, "HSE06, relaxed": 11.0}, "range_in_decades": 1.2, "H's_rate_over_D's": 1.0}}, "notes": ["At the end, relaxing in HSE06 led to another structure, with a move of 0.7 Å, so that has no value.", "In HISS there is little or no barrier back, so the end wouldn't last."]}, {"hop": "H moves among the metals", "saddles_on_the_way": 1, "H_moves_Å": [2.51], "film's_change": {"furthest_move": "O by 0.94 Å", "move_over_0.5_Å": "3 O, 2 Zn and 1 Ga", "bonds_broken": "1 In–O and 2 Zn–O", "bonds_made": "2 Ga–O and 2 Zn–O"}, "saddle": {"its_unstable_mode_moves_most": "H", "hydrogen": [{"nearest_O_Å": 2.335, "its_metals": "Zn at 1.92 Å (4 O), In at 2.02 Å (5 O)", "Bader_charge_e": -0.45}], "atoms_within_3.5_Å_of_the_moving_H_xyz": "H 0.00 0.00 0.00; Zn -0.72 1.75 -0.32; In -1.33 -0.85 1.27; Zn 1.33 1.31 1.27; O 0.60 -0.39 2.22; O 1.28 1.77 -0.91; Zn 1.52 -1.58 1.08; O -1.91 -1.49 -0.83; O -2.51 0.72 0.42; O -0.05 2.70 1.37; O 0.32 -0.89 -2.93; In 1.24 1.00 -2.99; O 3.24 -0.78 0.76; Ga -1.44 -1.32 -2.81", "imaginary_wavenumber_cm⁻¹": 172}, "end": {"hydrogen_is": "H on metal", "hydrogen": [{"nearest_O_Å": 2.564, "its_metals": "Zn at 1.59 Å (3 O), Zn at 1.76 Å (3 O)", "Bader_charge_e": -0.42}]}, "end_over_the_start_eV": {"r²SCAN": -0.56, "HSE06": -0.49, "DD-PBE0": -0.47, "HISS": -0.31, "HSE06, relaxed": -0.51}, "barrier_eV": {"r²SCAN": 0.46, "HSE06": 0.55, "DD-PBE0": 0.58, "HISS": 0.79, "HSE06, relaxed": 0.55}, "barrier's_range_across_methods": {"eV": 0.33, "percent_of_their_mean": 56}, "zero-point_change_eV": -0.1, "rates": {"100 °C": {"prefactor_THz": 1200.0, "log10_of_the_rate_per_second": {"r²SCAN": 8.9, "HSE06": 7.7, "DD-PBE0": 7.3, "HISS": 4.5, "HSE06, relaxed": 7.7}, "range_in_decades": 4.4, "H's_rate_over_D's": 1.5}, "250 °C": {"prefactor_THz": 760.0, "log10_of_the_rate_per_second": {"r²SCAN": 10.4, "HSE06": 9.6, "DD-PBE0": 9.3, "HISS": 7.3, "HSE06, relaxed": 9.6}, "range_in_decades": 3.1, "H's_rate_over_D's": 1.3}, "400 °C": {"prefactor_THz": 610.0, "log10_of_the_rate_per_second": {"r²SCAN": 11.3, "HSE06": 10.7, "DD-PBE0": 10.5, "HISS": 8.9, "HSE06, relaxed": 10.7}, "range_in_decades": 2.4, "H's_rate_over_D's": 1.2}}}]}], "note_on_the_runs": "A run of rough relaxations has up to four, with the time of all and the steps of the longest.", "run_times": ["rough r²SCAN relaxations of a search, in our DFT code, 11 runs (172 atoms): 139 to 815 s each on 8 vCPUs (AMD EPYC).", "rough r²SCAN bands, with their saddles and descents, in our DFT code, 35 runs (172 atoms): 179 to 2,625 s each on 8 vCPUs (AMD EPYC).", "a rough r²SCAN saddle and its descents, in our DFT code (172 atoms): 614 s on 4 vCPUs (Intel Xeon).", "r²SCAN saddle search and single point, in our DFT code, 7 runs (172 atoms): 283 to 959 s each on 8 vCPUs (AMD EPYC, AMD EPYC 9755).", "single points in HSE06, DD-PBE0, HISS, with the search for lower states, in our DFT code, 4 runs (172 atoms): 40 to 62 s each on one H100.", "HSE06 saddle search and single point, in our DFT code (172 atoms): 31 s on one H100.", "r²SCAN relaxation and single point, in our DFT code, 6 runs (172 atoms): 195 to 293 s each on 8 vCPUs (AMD EPYC, AMD EPYC 9755).", "HSE06 relaxation and single point, in our DFT code (172 atoms): 24 s on one H100.", "the whole cell's rough r²SCAN force constants, by finite differences, in our DFT code, 6 runs (172 atoms): 181 to 215 s each on one H200.", "the whole cell's rough r²SCAN force constants, by finite differences, in our DFT code, 6 runs (172 atoms): 191 to 212 s each on one H100.", "single points in HSE06, DD-PBE0, HISS, with the search for lower states, in our DFT code, 8 runs (172 atoms): 42 to 51 s each on one H200.", "HSE06 saddle search and single point, in our DFT code, 5 runs (172 atoms): 29 to 43 s each on one H200.", "HSE06 relaxation and single point, in our DFT code, 5 runs (172 atoms): 21 to 35 s each on one H200.", "single points in r²SCAN, HSE06, DD-PBE0, HISS, with the search for lower states, in our DFT code, 7 runs (172 atoms): 43 to 49 s each on one H100."]}